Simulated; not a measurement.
{"formula": "K2LiOCl", "space_group": "P4/mmm", "property": "refractive index and optical absorption", "method": {"name": "r²SCAN by independent particles, moved to HSE06's gap, without excitons, local fields, phonons or spin–orbit coupling", "program": "dft", "known_error": "In our tests on 54 crystals with direct gaps over 1.2 eV, it missed the refractive index measured below the gap by 3% on average, while Abbe numbers were about a quarter too high, and absorption near the edge was often only half the measured."}, "notes": ["The onsets share the error of HSE06's gap. In our tests on 150 semiconductors to which it gave 1 to 4 eV, HSE06 missed the measured gap by 0.3 eV on average, and was up to about 1 eV too narrow in ionic ones.", "The remaining notes are on the crystal's structure and ground state.", "The gap in r²SCAN is typically 20 to 30% too narrow, by our tests."], "values": {"refractive_index_at_long_wavelengths": 1.61, "electronic_permittivity": 2.59, "refractive_index_at_589_nm": 1.63, "refractive_index_at_589_nm_by_polarisation": {"across c": 1.65, "along c": 1.61}, "birefringence_at_long_wavelengths": 0.031, "birefringence_at_589_nm": 0.035, "abbe_number": 31, "onset_of_direct_absorption_at_1_per_μm_eV": 3.99, "onset_above_band_gap_eV": 0.31, "onset_of_direct_absorption_at_10_per_μm_eV": 5.84, "direct_absorption_at_589_nm_per_μm": 0, "efficiency_of_an_ideal_solar_cell_0.5_μm_thick_by_direct_absorption_percent": 0.0}, "structure": {"cell": {"a": 5.372, "c": 3.663}, "sites": [["K", "2e", 0, 0.5, 0.5], ["Li", "1a", 0, 0, 0], ["O", "1b", 0, 0, 0.5], ["Cl", "1c", 0.5, 0.5, 0]], "relaxed_in": "r²SCAN", "starting_structure": "a calculated one from the Alexandria database"}, "ground_state": {"method": "r²SCAN", "program": "dft", "energy_above_hull_meV_per_atom": 73, "magnetic_order": "none"}, "notes_on_the_results": {"notes": ["Every transition is moved up by 0.87 eV, which makes the least direct gap 3.96 eV, as in HSE06. The band gap in HSE06 is 3.67 eV, and without phonons nothing is absorbed between the two.", "The transition across r²SCAN's least direct gap, at Γ, is allowed: its Kane energy 2|p|²/m is 1.58 eV, as a mean over polarisations (2.4 across c and 0.00 along c). That is summed over the 2 transitions within about 0.03 eV of the lowest.", "Some polarisation reaches 1 per μm at 3.97 eV, and at 4.80 eV all of them do, a spread of 0.83 eV. By axis, it is first reached at 3.97 eV across c and 4.80 eV along c.", "Up to 11 eV, the mean ε₂, smoothed by 0.1 eV, has peaks of 2.5 at 6.9 eV and 2.7 at 9.1 eV."]}, "run_times": {"this_property": ["HSE06 single point with band energies (5 atoms, 108 k-points, bands at 2 k-points): 12 s on 16 vCPUs (Intel Xeon).", "r²SCAN single point with independent-particle optics (5 atoms, 144 k-points, 36-point k-mesh for the optics, 38 bands, k·p interpolation between the k-points): 21 s on 4 vCPUs (Intel Xeon).", "r²SCAN single point with independent-particle optics (5 atoms, 144 k-points, 1 k-point for the optics, 11 empty bands): 8 s on 4 vCPUs (Intel Xeon).", "Together these used 5.1 vCPU-minutes."]}}